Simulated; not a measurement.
{"formula": "MgCo6Ge6", "space_group": "Immm", "property": "plasma frequency and Fermi velocity", "method": {"name": "r²SCAN", "program": "The DFT code and BoltzTraP2 26.3.1", "known_error": "In our tests on 28 metals, its plasma frequencies missed the measured ones by 13% in the median and were mostly too high, most of all in the magnets Fe and FeSn, at 1.7 and 2.6 times the measured."}, "notes": ["BoltzTraP2 interpolated the bands from 1408 irreducible k-points. The sums over the Fermi surface are at 300 K, without spin–orbit coupling. The plasma frequency is Drude's, unscreened. All electrons are taken to have one mean free path λ, which isn't calculated. Correlations that make electrons heavier are left out.", "The remaining notes are on the crystal's structure and ground state.", "r²SCAN puts the magnetic metals Cr, Fe and Co too low in energy beside many of their compounds, so one that has been made can seem unstable, most of all where that element is among its competing phases."], "values": {"plasma_frequency_eV": 3.72, "rms_fermi_velocity_1e5_m_per_s": 4.69, "resistivity_times_mean_free_path_1e-16_ohm_m2": 18.6, "lowest_plasma_frequency_eV": 1.83, "highest_plasma_frequency_eV": 5.88, "resistivity_times_mean_free_path_along_best_axis_1e-16_ohm_m2": 7.84, "resistivity_times_mean_free_path_along_worst_axis_1e-16_ohm_m2": 61.7}, "structure": {"cell": {"a": 5.024, "b": 7.615, "c": 8.691}, "sites": [["Mg", "2a", 0, 0, 0], ["Co", "4h", 0, 0.2472, 0.5], ["Co", "8k", 0.25, 0.25, 0.25], ["Ge", "4g", 0, 0.3375, 0], ["Ge", "4i", 0, 0, 0.3331], ["Ge", "4j", 0.5, 0, 0.1661]], "relaxed_in": "r²SCAN", "starting_structure": "a calculated one from the Alexandria database"}, "ground_state": {"method": "r²SCAN", "program": "dft", "energy_above_hull_meV_per_atom": 52, "magnetic_order": "none"}, "notes_on_the_results": {"notes": ["The plasma frequency is 5.88 eV along b, 1.87 along c and 1.83 along a, with a root mean square of 3.72. On their own k-mesh, these sums have 0.31 states per eV and atom at the Fermi level.", "The resistivity times λ is 7.84 × 10⁻¹⁶ Ω m² along b, 56.2 along a and 61.7 along c, with a harmonic mean of 18.6."]}, "run_times": {"this_property": ["r²SCAN single point with band energies, 8 runs (13 atoms, 288 k-points): from 8 s (bands at 200 k-points) to 60 s (bands at 704 k-points) on 16 vCPUs, summing to 3.9 min.", "BoltzTraP2, band interpolation and Boltzmann transport, 4 runs (13 atoms): from 5 s (7 bands, 89 irreducible k-points) to 18 s (8 bands, 1,408 irreducible k-points) on 4 vCPUs (AMD EPYC), summing to 35 s.", "Together these used 65 vCPU-minutes."]}}